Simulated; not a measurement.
{"formula": "Rb2LuScS4", "space_group": "P-3m1", "property": "lattice thermal conductivity", "of": {"temperature_K": 600}, "method": {"name": "the phonons' Boltzmann equation with three-phonon, four-phonon and isotope scattering, and wave-like tunnelling between branches, on forces from r²SCAN+rVV10", "program": "The DFT code, phono3py 4.13 and FourPhonon 1.3, with our own scripts for the force constants", "known_error": "In our test of r²SCAN near 300 K on 44 crystals that are bonded in three dimensions, it lay typically 13% above single crystals' measured values and 50% above polycrystals', and one in ten was off by a factor of 2."}, "notes": ["Lu and Sc are ordered here on sites with like surroundings, over which a real sample may mix them at random. The conductivity is the ordered model's. Scattering by disorder is left out, so the disordered alloy's may be several times lower, above all where it mixes unlike masses.", "The conductivity is a mean over directions, for the perfect lattice as it is at 0 K, whether or not that survives to this temperature.", "The force constants were fitted to the forces in 108 randomly displaced supercells, with Born charges found by perturbation theory with r²SCAN.", "The strongest bonds set the cubic forces' share, which says little of a loosely held atom.", "The carriers' medians are weighted by the heat that each mode carries, and that of the free path needn't be the product of the other two. These medians follow whichever modes still carry the heat, so more scattering can raise them.", "The carriers' speed along a direction is only its part that way, and the figures that name no direction are of the mean.", "Branches are counted from the lowest at each wavevector.", "The phonons' mesh has 1,445 wavevectors, and a listed mode's share of the heat is that of all its equivalent wavevectors together. The modes nearest Γ also stand for the longer waves that the mesh misses, so their shares, and those of the lowest frequencies, depend on the mesh.", "Tunnelling between branches is in the conductivity, and is left out of the shares of the heat and of the medians.", "An element's sites are numbered in the order in which the structure lists them.", "Wavevectors q are in the reciprocal axes of the conventional cell.", "The remaining notes are on the crystal's structure and ground state.", "The gap in r²SCAN+rVV10 is typically 20 to 30% too narrow, by our tests."], "structure": {"cell": {"a": 3.89, "c": 15.142}, "sites": [["Rb", "2d", "1/3", "2/3", 0.2531], ["Lu", "1a", 0, 0, 0], ["Sc", "1b", 0, 0, 0.5], ["S", "2d", "1/3", "2/3", 0.5906], ["S", "2d", "1/3", "2/3", 0.9029]], "relaxed_in": "r²SCAN+rVV10", "starting_structure": "a calculated one from the Open Quantum Materials Database"}, "values": {"conductivity_W_per_m_K": 2.0, "conductivity_by_axis_W_per_m_K": {"a": 2.5, "b": 2.5, "c": 1.1}, "isotopically_pure_conductivity_W_per_m_K": 2.0, "conductivity_in_100_nm_grains_W_per_m_K": 1.6, "conductivity_by_axis_within_one_100_nm_grain_W_per_m_K": {"a": 2.0, "b": 2.0, "c": 0.8}, "frequency_below_which_heat_is_carried_in_100_nm_grains_cm-1": {"50%": 71, "90%": 186}, "percent_of_heat_by_the_lowest_three_branches_in_100_nm_grains": 46, "lattice_thermal_diffusivity_mm2_per_s": 1.2, "isochoric_heat_capacity_MJ_per_m3_K": 1.64, "heat_carriers": {"median_free_path_nm": 9.9, "median_speed_km_per_s": 2.2, "median_lifetime_ps": 5.2, "percent_of_heat_capacity_that_carries_half_the_heat": 2.2}, "heat_carriers_along_the_best_direction": {"median_speed_km_per_s": 1.6, "median_lifetime_ps": 4.8, "percent_of_heat_capacity_that_carries_half_the_heat": 2.2}, "heat_carriers_along_the_worst_direction": {"median_speed_km_per_s": 1.7, "median_lifetime_ps": 10, "percent_of_heat_capacity_that_carries_half_the_heat": 0.23}, "frequency_below_which_heat_is_carried_cm-1": {"50%": 59, "90%": 169}, "percent_of_heat_by_frequency_cm-1": {"0 to 25": 15, "25 to 50": 27, "50 to 75": 21, "75 to 100": 13, "100 to 125": 6, "125 to 150": 5, "150 to 175": 3, "175 to 200": 2, "200 to 225": 1, "225 to 250": 3, "over 250": 4}, "percent_of_heat_by_branch": {"1": 17, "2": 17, "3": 22, "4": 6, "5": 6, "6": 3, "7 to 24": 29}, "modes_that_carry_the_most_heat": [{"branch": 3, "at": "q = (1/17, 0, 0)", "equivalent_wavevectors": 6, "frequency_cm-1": 27, "speed_km_per_s": 4.5, "lifetime_ps": 36, "percent_of_heat": 6.5}, {"branch": 1, "at": "q = (1/17, 0, 0)", "equivalent_wavevectors": 6, "frequency_cm-1": 16, "speed_km_per_s": 2.6, "lifetime_ps": 72, "percent_of_heat": 4.4}, {"branch": 3, "at": "q = (0, 0, 1/5)", "equivalent_wavevectors": 2, "frequency_cm-1": 21, "speed_km_per_s": 4.7, "lifetime_ps": 56, "percent_of_heat": 2.9}, {"branch": 2, "at": "q = (1/17, 0, 1/5)", "equivalent_wavevectors": 6, "frequency_cm-1": 20, "speed_km_per_s": 2.7, "lifetime_ps": 42, "percent_of_heat": 2.2}, {"branch": 2, "at": "q = (0, 1/17, 1/5)", "equivalent_wavevectors": 6, "frequency_cm-1": 20, "speed_km_per_s": 2.7, "lifetime_ps": 40, "percent_of_heat": 2.1}, {"branch": 3, "at": "q = (1/17, 1/17, 0)", "equivalent_wavevectors": 6, "frequency_cm-1": 45, "speed_km_per_s": 3.8, "lifetime_ps": 14, "percent_of_heat": 1.4}, {"branch": 3, "at": "q = (0, 1/17, 1/5)", "equivalent_wavevectors": 6, "frequency_cm-1": 33, "speed_km_per_s": 4.0, "lifetime_ps": 11, "percent_of_heat": 1.4}, {"branch": 3, "at": "q = (1/17, 0, 1/5)", "equivalent_wavevectors": 6, "frequency_cm-1": 34, "speed_km_per_s": 4.1, "lifetime_ps": 10, "percent_of_heat": 1.3}], "heat_capacity_weighted_anharmonic_linewidth_percent_of_frequency": 3.5, "cubic_forces_at_classical_thermal_displacements_percent_of_harmonic": 27, "four_phonon_percent_of_heat_carrying_phonons_scattering": 14, "tunnelling_percent_of_conductivity": 7}, "ground_state": {"method": "r²SCAN+rVV10", "program": "dft", "energy_above_hull_meV_per_atom": 4, "magnetic_order": "none"}, "notes_on_the_results": {"notes": ["The conductivity would be 19% higher without four-phonon scattering, and 4% lower in the relaxation-time approximation.", "Our own correction for the longest sound waves, which phono3py's mesh samples poorly, gives 9% of the conductivity.", "The grains' walls are taken to scatter every phonon. The conductivity in grains includes 0.15 W/(m K) of tunnelling, which was calculated again with the walls' scattering added to the modes' widths. The values by axis within one grain include tunnelling.", "Tunnelling isn't calculated again for the mean values without four-phonon scattering and with one isotope of each element, but is held at 0.15 W/(m K).", "By the fitted force constants, the lowest optical mode at Γ is 49 cm⁻¹, moving the atoms mostly perpendicular to c, with 41% of its kinetic energy on Lu, 31% on S (23% on S1) and 20% on Sc; and the lowest mode of the waves that double the cell, at A, is 26 cm⁻¹, moving the atoms mostly perpendicular to c, with 61% of its kinetic energy on Lu, 20% on Rb and 19% on S (19% on S2). Under 40 cm⁻¹ the fit can be off by tens of cm⁻¹, and can hide a weak instability. A mode can be low because its atoms are heavy, so these shares needn't show which atom is held most loosely.", "A separate calculation of its harmonic spectrum, by frozen waves, found no imaginary mode at its own wavevectors."]}, "run_times": {"this_property": ["Drawing of randomly displaced supercells: 1 s on 4 vCPUs (AMD EPYC).", "r²SCAN+rVV10 single point, 98 runs: from 5 s (40 atoms, 5 k-points) to 25 s (40 atoms, 24 k-points) on 16 vCPUs, summing to 19 min.", "r²SCAN+rVV10 single point, 14 runs (24 atoms): from 15 s (9 k-points) to 29 s (10 k-points) on 4 vCPUs (Intel Xeon), summing to 5.7 min.", "r²SCAN DFPT permittivity and Born charges with their ground state (8 atoms, 98 k-points, further k-points of its own for the field's response): 21 s on 16 vCPUs (Intel Xeon).", "phono3py and FourPhonon, phonon Boltzmann transport with three-phonon scattering and randomly sampled four-phonon processes, after a fit of force constants to given forces (8 atoms, 1,445 three-phonon q-points): 6.5 min on 16 vCPUs (AMD EPYC).", "Together these used 7.3 vCPU-hours."]}}